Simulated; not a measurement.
{"formula": "CaF2", "space_group": "Fm-3m", "property": "the elastic constants, and the bulk, shear and Young's moduli", "method": {"name": "small strains, starting from the crystal as relaxed in PBE+D3", "program": "our DFT code", "run_in": "PBE+D3", "as_run": ["Our DFT code strained the relaxed crystal, in PBE+D3."], "in_general": "The cell is strained slightly along each independent direction, its atoms are relaxed, and the elastic constants are read from the stresses, in the ground state's own method and magnetic order. The moduli are Hill's means for a dense polycrystal at 0 K. They say how a perfect crystal gives at first, and nothing of when it yields or breaks. Our DFT code, VASP or ABINIT gives the forces and stresses, and our own scripts fit the constants to them. Outside our DFT code they also relax the atoms, and they correct VASP's stress for its cutoff."}, "notes": ["Our DFT code strained the relaxed crystal, in PBE+D3."], "structure": {"cell": {"a": 5.469}, "sites": [["Ca", "4a", 0, 0, 0], ["F", "8c", 0.25, 0.25, 0.25]], "relaxed_in": "PBE+D3", "starting_structure": "a measured one from the Crystallography Open Database"}, "values": {"bulk_modulus_in_GPa": 82, "shear_modulus_in_GPa": 40, "Young's_modulus_in_GPa": 103}, "notes_on_the_results": {"notes": ["Elastic constants in GPa (atoms relaxed under strains of about 1%): C₁₁ = 160, C₁₂ = 42.8, C₄₄ = 30.7.", "A polycrystal, by Hill's mean: bulk modulus 81.8 GPa, shear modulus 39.8 GPa, Young's modulus 103 GPa, Poisson's ratio 0.29."]}, "run_times": {"this_calculation": ["Our DFT code, PBE+D3 relaxation in a fixed cell for the elastic constants, 2 runs (3 atoms, 432 k-points, 3 steps): 2 s each on 4 vCPUs (Intel Xeon)."]}}